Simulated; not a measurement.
{"formula": "Sc4MnRu5", "space_group": "P4/mmm", "property": "electric field gradients and quadrupole couplings", "method": {"name": "r²SCAN", "program": "dft", "known_error": "In our tests on 74 crystals, none a known magnet or with a U, 83 quadrupole couplings lay typically 10% from the measured ones, but small ones can be far off, and in four salts with nearly degenerate d orbitals Fe's Mössbauer splittings were mostly 1.6 to 3 times too large."}, "notes": ["The gradients are those of the magnetic state, whose order, uneven filling of the orbitals or slight distortion can give a site a gradient or an asymmetry that the structure's symmetry forbids. An NQR line leaves out the hyperfine field of that order, which would split it.", "The remaining notes are on the crystal's structure and ground state.", "r²SCAN can give a metal moments that are too large, or that the real one lacks, and can choose the wrong order."], "caution": "Some of these results are doubtful; see the notes after them.", "values": {"sites": null}, "structure": {"cell": {"a": 3.156, "c": 15.758}, "sites": [["Sc", "2g", 0, 0, 0.1951], ["Sc", "2g", 0, 0, 0.3982], ["Mn", "1a", 0, 0, 0], ["Ru", "1d", 0.5, 0.5, 0.5], ["Ru", "2h", 0.5, 0.5, 0.0881], ["Ru", "2h", 0.5, 0.5, 0.2948]], "relaxed_in": "r²SCAN", "starting_structure": "a calculated one from the Alexandria database"}, "ground_state": {"method": "r²SCAN", "program": "dft", "energy_above_hull_meV_per_atom": 22, "magnetic_order": "antiferromagnetic"}, "notes_on_the_results": {"notes": ["The gradients are for atoms at rest. Vzz is the tensor's principal value of largest size, in 10²¹ V/m², and η its asymmetry. C_Q is the size of eQVzz/h, for ⁴⁵Sc, which has spin 7/2 and Q = −220 mb (Stone, IAEA, INDC(NDS)-0833, 2021). A site's number counts its element's sites in the structure's order. None is given as a value, since a gradient at Sc didn't settle.", "At Sc1, Vzz = −0.30 along c and η = 0.60, so ⁴⁵Sc has C_Q = 1.60 MHz and its highest NQR line at 0.330 MHz.", "The gradient at Sc2 didn't settle, since its Vzz of about +0.08 changes by 0.07 on a coarser mesh of k-points.", "Vzz at other sites: Mn −0.78, Ru1 +0.48, Ru2 −2.21, Ru3 +1.29.", "At another element's site that isn't called unsure, a coarser mesh of k-points may change the gradient by up to a quarter, or by 0.04 × 10²¹ V/m² where it is small."]}, "run_times": {"this_property": ["r²SCAN single point with electric field gradients, 2 runs (20 atoms, spin-polarised): 43 s (312 k-points) and 61 s (588 k-points) on 16 vCPUs (AMD EPYC)."]}}